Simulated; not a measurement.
{"formula": "Mg9V10O24", "space_group": "P-1", "property": "surface energy and band edges", "of": {"face": "(1 0 2)", "terminations": ["Mg, with Mg at 0.18 Å and 4 O at 0.83 Å beneath it as cut", "Mg, with MgV6O12 at 1.05 Å beneath it as cut"]}, "method": {"name": "r²SCAN+U (U = 1 eV on V) on a slab", "program": "dft"}, "notes": ["The cut parts a slightly buckled plane of atoms, and a face that ends in the whole plane can have very different values.", "The cut breaks 9.3 V–O (1.96 to 2.11 Å) and 8.4 Mg–O (1.94 to 2.15 Å) bonds per nm², for the two new faces together.", "The slab's two sides differ, so its energy and stress are their means, and any pair of numbers is in the order of the terminations.", "In the slab's middle, the orbitals that have a U started from the crystal's own filling. Near its faces they went on from a thinner slab's, which had started from that too. The free atoms were slightly shaken. The outer ions' other fillings weren't searched, and one may lie lower.", "The slab is bare and stoichiometric. A learned potential (PET-OMat) chose its cut and starting positions, from which r²SCAN+U relaxed it, with its middle held.", "The remaining notes are on the crystal's structure and ground state.", "In our tests on oxides, the gap in r²SCAN with a U missed measured ones by 0.5 eV on average, and was about as often too wide as too narrow.", "r²SCAN+U can choose the wrong magnetic order, or give one to a crystal that really has none.", "With a U, an order of the d orbitals can distort a crystal far more than it really does."], "caution": "Some of these results are doubtful; see the notes after them.", "values": {"mean_surface_energy_J_per_m2": null, "ionisation_energy_eV": null, "electron_affinity_eV": null}, "structure": {"cell": {"a": 5.892, "b": 5.907, "c": 15.024, "alpha": 89.11, "beta": 89.5, "gamma": 60.28}, "sites": [["Mg", "1a", 0, 0, 0], ["Mg", "1c", 0, 0.5, 0], ["Mg", "1d", 0.5, 0, 0], ["Mg", "2i", 0.1678, 0.6664, 0.5418], ["Mg", "2i", 0.1722, 0.6604, 0.7995], ["Mg", "2i", 0.4927, 0.0019, 0.8464], ["V", "1e", 0.5, 0.5, 0], ["V", "1f", 0.5, 0, 0.5], ["V", "2i", 0.1607, 0.6729, 0.1647], ["V", "2i", 0.1672, 0.1667, 0.6627], ["V", "2i", 0.3234, 0.835, 0.3376], ["V", "2i", 0.3262, 0.3466, 0.3373], ["O", "2i", 0.0019, 0.4702, 0.7473], ["O", "2i", 0.0085, 0.9808, 0.2569], ["O", "2i", 0.1604, 0.1708, 0.9158], ["O", "2i", 0.1714, 0.6626, 0.4107], ["O", "2i", 0.1777, 0.6641, 0.9301], ["O", "2i", 0.1929, 0.1593, 0.4179], ["O", "2i", 0.3342, 0.8313, 0.0842], ["O", "2i", 0.3382, 0.3307, 0.0798], ["O", "2i", 0.3394, 0.8537, 0.5844], ["O", "2i", 0.3498, 0.3097, 0.5879], ["O", "2i", 0.4641, 0.5144, 0.252], ["O", "2i", 0.4829, 0.0134, 0.2747]], "relaxed_in": "r²SCAN+U (U = 1 eV on V)", "starting_structure": "a calculated one from the Materials Project", "slab": {"atoms": 215, "thickness_A": 21.2, "surface_cell": {"a": 5.91, "b": 18.17, "gamma": 89.1}}}, "ground_state": {"method": "r²SCAN+U", "program": "dft", "energy_above_hull_meV_per_atom": 87, "magnetic_order": "ferrimagnetic"}, "notes_on_the_results": {"notes": ["The slab, or the cell that it's set against, may not have kept the crystal's state of spins and orbitals. So its figures are unreliable, and none is given as a value.", "The remaining notes are on the crystal's structure and ground state.", "The crystal's relaxation began in space group C2/m with 43 atoms in the primitive cell, and didn't keep that symmetry.", "Against the structure on which the magnetic orders were first compared, the lowest one's relaxation strains the crystal by up to 1.2% and shifts atoms by up to 0.08 Å."], "on_the_method": {"known_error": "None applies, since it gives no value."}}, "run_times": {"this_property": ["The learned potential PET-OMat, first guess at the structure, which DFT may not use (43 atoms): 16 s on 4 vCPUs (AMD EPYC).", "The learned potential PET-OMat, screening and relaxations of candidate slabs, 8 runs: from 8 s (at most 96 atoms) to 16 min (at most 200 atoms, 15 faces) on 16 vCPUs, summing to 33 min.", "r²SCAN+U single point, 11 runs (215 atoms, spin-polarised, cell with vacuum): from 28 min (10 k-points) to 2.0 h (30 k-points) on 32 vCPUs, summing to 10 h.", "r²SCAN+U single point, 15 runs (spin-polarised): from 32 s (43 atoms, 70 k-points) to 70 min (215 atoms, 10 k-points, cell with vacuum) on 16 vCPUs, summing to 4.0 h.", "r²SCAN+U relaxation in a fixed cell, 8 runs (spin-polarised): from 5.3 min (43 atoms, 70 k-points, 6 steps) to 46 min (129 atoms, 14 k-points, cell with vacuum, 9 steps) on 16 vCPUs (Intel Xeon), summing to 3.2 h.", "r²SCAN+U relaxation in a fixed cell, 2 runs (215 atoms, spin-polarised, cell with vacuum): 59 min (8 k-points, 14 steps) and 2.4 h (14 k-points, 17 steps) on 32 vCPUs (Intel Xeon).", "r²SCAN+U single point with band energies (215 atoms, 30 k-points, bands at 14 k-points, spin-polarised, cell with vacuum): 42 min on 32 vCPUs (Intel Xeon).", "r²SCAN+U single point with band energies, 3 runs (spin-polarised): from 23 s (43 atoms, 24 k-points, bands at 1 k-point) to 37 min (215 atoms, 10 k-points, bands at 14 k-points, cell with vacuum) on 16 vCPUs, summing to 38 min.", "HSE06 single point with band energies (43 atoms, 24 k-points, bands at 2 k-points, spin-polarised): 3.7 min on 32 vCPUs (Intel Xeon).", "Together these used 589 vCPU-hours.", "These runs were for 7 cuts of its faces together."]}}